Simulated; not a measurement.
{"formula": "Ta2Se", "space_group": "P4/nmm", "property": "core-level shift in X-ray photoemission", "of": {"line": "Se 3d", "reference": "2H-NbSe₂, in space group 194"}, "method": {"name": "r²SCAN without spin–orbit coupling, with a core electron lifted to the Fermi level on one atom in a supercell of 48 atoms, and the valence electrons relaxed (ΔSCF). Our own script subtracts the reference crystal's result", "program": "VASP 6.6.1", "known_error": "In our tests on 43 lines of metals it missed the measured shifts by 0.3 eV on average, and Pd's and Pt's in intermetallics were about 0.6 too high."}, "notes": ["A positive shift is a higher binding energy than the reference's. The initial-state part is from the level's depth in the ground state, and the screening part is positive where the hole is screened less well than in the reference. Satellites, vibrations and surfaces are left out.", "The level's depth is from the crystal's own cell, and the screening part from two runs of the supercell with the same settings, with the hole and without. There the hole's atom is a species of its own, and the others may have softer PAW files.", "The reference was calculated at its measured structure."], "caution": "The crystal's structure or ground state is in some doubt; see the notes after the results.", "structure": {"origin_choice": 2, "cell": {"a": 3.367, "c": 9.983}, "sites": [["Ta", "2c", 0.25, 0.25, 0.0763], ["Ta", "2c", 0.25, 0.25, 0.7605], ["Se", "2c", 0.25, 0.25, 0.3606]], "relaxed_in": "r²SCAN+rVV10", "starting_structure": "a measured one from the Crystallography Open Database"}, "values": {"binding_energy_from_the_fermi_level_eV": 55.12, "binding_energy_shift_eV": 2.02, "initial_state_part_eV": 1.83, "screening_part_eV": 0.19, "counted_from": "the Fermi level", "reference_counted_from": "the Fermi level"}, "ground_state": {"method": "r²SCAN+rVV10", "program": "our DFT code", "energy_above_hull_meV_per_atom": 0, "magnetic_order": "none"}, "notes_on_the_results": {"notes": ["The remaining notes are on the crystal's structure and ground state.", "Learned potentials relaxed some other structures of this formula and put them higher, and DFT didn't calculate them, so one may still be lower."]}, "run_times": {"this_property": ["VASP, r²SCAN ground state with its core levels, 2 runs (6 atoms): 49 s (768 k-points) and 56 s (784 k-points) on 16 vCPUs (AMD EPYC).", "VASP, r²SCAN ΔSCF core-level binding energy from a ground state and a core-hole run, 2 runs: 9.3 min (48 atoms, 36 k-points) and 11 min (54 atoms, 3×3×3 k-mesh) on 16 vCPUs (AMD EPYC).", "Together these used 6.0 vCPU-hours.", "Its runs, timed or not, include those on its reference."]}}